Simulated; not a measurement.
{"formula": "Fe12CoGe3", "space_group": "Pm-3m", "property": "Raman spectrum", "method": {"name": "harmonic modes at Γ, from force constants by displacements in r²SCAN", "program": "The DFT code, with our own scripts for the modes and their symmetries", "known_error": "In our tests on 8 metals, half of 23 measured Raman lines were met within 2.1%, but three were 13 to 15% off."}, "notes": ["The lines' areas aren't calculated.", "Scattering by magnons is left out.", "The k-points can move a metal's low modes far: in our tests a denser mesh raised one by half in one metal, and made a large imaginary one real in another.", "The remaining notes are on the crystal's structure and ground state.", "r²SCAN puts the magnetic metals Cr, Fe and Co too low in energy beside many of their compounds, so one that has been made can seem unstable, most of all where that element is among its competing phases.", "r²SCAN can give a metal moments that are too large, or that the real one lacks, and can choose the wrong order."], "caution": "Some of these results are doubtful; see the notes after them.", "structure": {"cell": {"a": 5.769}, "sites": [["Fe", "1a", 0, 0, 0], ["Fe", "3d", 0.5, 0, 0], ["Fe", "8g", 0.2476, 0.2476, 0.2476], ["Co", "1b", 0.5, 0.5, 0.5], ["Ge", "3c", 0, 0.5, 0.5]], "relaxed_in": "r²SCAN", "starting_structure": "a calculated one, made by putting other elements into a structure from the Materials Project or the Crystallography Open Database and relaxing it with the learned potential PET-OMat"}, "values": {"lines_allowed_by_symmetry": 4, "strongest_line_cm-1": null, "strongest_line_percent_of_area": null, "strongest_line_efficiency_1e-9_per_cm_per_sr": null, "total_efficiency_1e-9_per_cm_per_sr": null, "lines": [{"frequency_cm-1": 195, "symmetry": "T2g", "kinetic_energy_and_motion": "Fe 100%"}, {"frequency_cm-1": 216, "symmetry": "T2g", "kinetic_energy_and_motion": "Fe 100%"}, {"frequency_cm-1": 222, "symmetry": "A1g", "kinetic_energy_and_motion": "Fe 100%"}, {"frequency_cm-1": 246, "symmetry": "Eg", "kinetic_energy_and_motion": "Fe 100%"}], "optical_modes_by_where_symmetry_allows_them": {"Raman": "A1g + Eg + 2T2g", "infrared": "7T1u", "neither Raman nor infrared": "A2u + Eu + T1g + 3T2u"}}, "ground_state": {"method": "r²SCAN", "program": "dft", "energy_above_hull_meV_per_atom": 64, "magnetic_order": "ferromagnetic"}, "notes_on_the_results": {"notes": ["In r²SCAN the crystal has no gap, so any laser would be in resonance.", "A separate calculation of its harmonic spectrum, by frozen waves, found no imaginary mode at its own wavevectors."]}, "run_times": {"this_property": ["r²SCAN finite-difference Γ-point phonons with their ground state (16 atoms, 500 k-points, spin-polarised): 11 min on 16 vCPUs (Intel Xeon)."]}}